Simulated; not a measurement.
{"formula": "NiGa2", "space_group": "Fm-3m", "property": "optical response and colour of a metal", "method": {"name": "r²SCAN", "program": "dft", "known_error": "In our tests on 21 metals, its reflectance near 633 nm missed the measured one by 4 percentage points in the median, but by 19 to 28 in copper, TiN and AuAl₂, and in an earlier test by 38 in VN."}, "notes": ["The spectrum is that of independent particles, without local fields or spin–orbit coupling. The free electrons' damping isn't calculated, but taken as 0.1 eV. The transitions between bands are smeared by 0.1 eV, and their lifetimes, which would smooth peaks and dips, are left out.", "A reflectance is a flat surface's at normal incidence, and the colour is that of its mirror reflection in daylight. They and ε are means over polarisations. The film is free-standing and has that mean ε, and the sunlight is AM1.5G. The sphere is far smaller than the wavelength, and a value for a range is a mean over photon energy. The dip is the lowest clear local minimum from 390 to 750 nm, and its place is only rough.", "The lowest plasmon is taken as the first energy at which ε₁ rises through zero with an ε₂ under 2, or under 5 if that zero is sharp. The strongest peak of energy loss can lie far higher. Over 8 eV ε₁ often grazes zero, so the plasmon can be many eV wide, and another zero could have counted. Its energy hasn't been tested against measurement."], "caution": "The crystal's structure or ground state is in some doubt; see the notes after the results.", "structure": {"cell": {"a": 5.626}, "sites": [["Ni", "4a", 0, 0, 0], ["Ga", "8c", 0.25, 0.25, 0.25]], "relaxed_in": "r²SCAN", "starting_structure": "a calculated one from the Alexandria database"}, "values": {"unscreened_plasma_energy_of_free_electrons_eV": 8.56, "lowest_plasmon_eV": 14.79, "interband_onset_eV": null, "reflectance_percent": {"450 nm": 47, "550 nm": 47, "633 nm": 58, "650 nm": 61}, "permittivity_at_633_nm": {"ε1": -6.0, "ε2": 9.3}, "dip_in_reflectance": {"wavelength_nm": 490, "reflectance_percent": 43}, "interband_ε2": {"0.5 eV": 19, "0.75 eV": 26, "1 eV": 13, "1.25 eV": 6.3, "1.5 eV": 4.5, "2 eV": 8.6, "3 eV": 24, "5 eV": 6.2}, "plasmonic_quality_−ε1/ε2_at_633_nm": 0.64, "colour_CIELAB": {"L*": 75, "a*": 9, "b*": 1, "C*": 9}, "sunlight_absorbed_by_an_opaque_piece_percent": 27, "daylight_through_a_10_nm_film_percent": 38, "absorption_of_a_small_sphere_in_water_um2_per_um3": {"400 to 700 nm": 18, "700 to 1350 nm": 2.7}, "mean_interband_ε2_from_800_to_2500_nm": 14}, "ground_state": {"method": "r²SCAN", "program": "dft", "energy_above_hull_meV_per_atom": 47, "magnetic_order": "none"}, "notes_on_the_results": {"notes": ["The mean ε₁ first rises through zero at 2.39 eV, but with an ε₂ of 11 that is too damped to count as a plasmon. The lowest zero that is sharp, or has little loss, is the plasmon at 14.79 eV.", "Up to 8 eV, the mean ε₂ of the transitions between bands has local peaks of 26 at 0.8 eV and 24 at 3.0 eV. It is already over 1 at 0.3 eV, the lowest energy that is looked at, so no onset is given. A clear window, in which it stays under 1 just above the plasmon, is looked for only where the plasmon lies under 5 eV.", "Between 0.5 and 5 eV, a small sphere of it in water absorbs with its most prominent peak at 2.11 eV, where its cross-section for each volume is 22 μm² per μm³ and ε is −3.6 + 10i. By 5 eV that cross-section has risen further, to 83. The sphere's plasmon needs ε₁ near −3.5 and a small ε₂.", "The remaining notes are on the crystal's structure and ground state.", "Another structure of this formula, one from Alexandria in space group I4/mmm, lies 17 meV per atom below the crystal."]}, "run_times": {"this_property": ["r²SCAN single point with independent-particle optics (3 atoms, 11×11×11 k-mesh, 43 bands, k·p interpolation between the k-points): 25 s on 4 vCPUs (AMD EPYC)."]}}